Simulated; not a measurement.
{"formula": "GdMnGe2O7", "space_group": "Cmme", "property": "magnetic ordering temperature, exchange couplings and magnons", "method": {"name": "r²SCAN+U (U = 1.7 eV on Mn) fit to collinear orders' energies, with a classical Monte Carlo", "program": "The DFT code and UppASD 6.0.2", "known_error": "On oxides and fluorides with a U it was mostly too low, and came within a quarter of the measured ordering temperature for 7 of 9 in our first test but only 1 of 11 in a second, where it gave 0.1 to 2 times the measured one, and it was far too high for a ferromagnetic iodide."}, "notes": ["These values belong to the calculated collinear order, which may well not be the real one, and another order would have others.", "The couplings are from the energies of collinear orders, with the relaxed crystal held. 19 runs were made, in cells of up to 44 atoms. The k-meshes have 24 to 45 points.", "The model leaves out anisotropy, which can hold a collinear order against a small gain.", "The Curie–Weiss temperature is much rougher than an ordering temperature, and can have the wrong sign where couplings compete.", "A coupling's neighbours are the number of such pairs that an atom of its first site has, on average.", "With a U the couplings and magnons may still be too strong. Classical spins order too low, which can hide that in the temperature.", "The remaining notes are on the crystal's structure and ground state.", "In our tests on oxides, the gap in r²SCAN with a U missed measured ones by 0.5 eV on average, and was about as often too wide as too narrow.", "r²SCAN+U can choose the wrong magnetic order, or give one to a crystal that really has none."], "caution": "Some of these results are doubtful; see the notes after them.", "values": {"neel_temperature_K": null, "mean_field_temperature_K": null, "curie_weiss_temperature_K": -7.3, "model_keeps_the_order": false, "magnon_bandwidth_meV": null, "mean_spins_with_what_they_induce_μB": {"Gd": 7.0, "Mn": 4.0}, "chief_couplings": [{"pair": "Gd–Mn", "distance_Å": 3.38, "neighbours": 2, "spins": "half opposed", "J_meV": -0.23}, {"pair": "Gd–Mn", "distance_Å": 5.19, "neighbours": 4, "spins": "half opposed", "J_meV": -0.02}, {"pair": "Gd–Mn", "distance_Å": 5.83, "neighbours": 4, "spins": "half opposed", "J_meV": 0.03}, {"pair": "Gd–Mn", "distance_Å": 7.03, "neighbours": 4, "spins": "half opposed", "J_meV": 0.01}, {"pair": "Gd–Gd", "distance_Å": 3.93, "neighbours": 2, "spins": "opposed", "J_meV": -0.14}, {"pair": "Gd–Gd", "distance_Å": 4.75, "neighbours": 2, "spins": "parallel", "J_meV": -0.03}, {"pair": "Gd–Gd", "distance_Å": 6.17, "neighbours": 4, "spins": "opposed", "J_meV": 0.01}, {"pair": "Gd–Gd", "distance_Å": 6.77, "neighbours": 2, "spins": "opposed", "J_meV": -0.01}, {"pair": "Mn–Mn", "distance_Å": 3.93, "neighbours": 2, "spins": "opposed", "J_meV": -1.39}, {"pair": "Mn–Mn", "distance_Å": 4.75, "neighbours": 2, "spins": "parallel", "J_meV": -0.05}, {"pair": "Mn–Mn", "distance_Å": 6.17, "neighbours": 4, "spins": "opposed", "J_meV": -0.6}, {"pair": "Mn–Mn", "distance_Å": 6.77, "neighbours": 2, "spins": "opposed", "J_meV": -0.08}]}, "structure": {"cell": {"a": 7.867, "b": 13.531, "c": 4.751}, "sites": [["Gd", "4a", 0.25, 0, 0], ["Mn", "4e", 0.25, 0.25, 0], ["Ge", "8m", 0, 0.137, 0.4802], ["O", "4g", 0, 0.25, 0.685], ["O", "8m", 0, 0.0468, 0.7391], ["O", "16o", 0.1726, 0.1459, 0.2421]], "relaxed_in": "r²SCAN+U (U = 1.7 eV on Mn)", "starting_structure": "a calculated one from the Materials Project"}, "ground_state": {"method": "r²SCAN+U", "program": "dft", "energy_above_hull_meV_per_atom": 0, "magnetic_order": "antiferromagnetic", "kind_of_order_is_decided_in_this_method": false}, "notes_on_the_results": {"notes": ["They are fitted to E = −Σ J e·e over pairs of unit vectors, so a positive J favours parallel spins. There are 12 couplings, out to 7.0 Å, which take in those of longer bonds. The fit misses the energies by 0.00 meV per spin, where those energies span 3.0 meV per spin.", "All of one atom's couplings add up to: Gd +0.20, Mn +5.25 meV. In such a sum each counts as positive where it favours this order. In the model, parallel spins lie 3.0 meV per spin above this order, with the structure held.", "Cooled in UppASD, the model ends in a spiral or canted state, 0.07 meV per spin below this order. That gain is 4.5% of the cooled state's energy. In that state the Gd–Mn pairs at 3.38 Å that are parallel in this order have a mean cosine of −0.86, and the Mn–Mn pairs at 6.77 Å that are opposed in this order have a mean cosine of +0.50.", "In a classical Monte Carlo (UppASD) the cooled state orders at 13 K, against 20 K in mean field. Since that state isn't the collinear order that was calculated, neither of its temperatures is given as a value. In one direction its order has next to no stiffness, since its layers or chains are hardly coupled or since couplings cancel, and a lone layer or chain of such spins never quite orders. So the Monte Carlo's figure is only an estimate: the temperature at which the order spreads across the finite sample that was simulated, or across one of its layers. Whether and where the real crystal orders would depend on its anisotropy and on quantum fluctuations, which are left out.", "With the same couplings, quantum spins that all had one S would have mean-field and Curie–Weiss temperatures (S + 1)/S times as large as these classical ones. But the model's moments differ in size, and if the real spins do too, no such factor holds.", "The remaining notes are on the crystal's structure and ground state.", "The magnetic order is undecided, since the lowest states are too close to rank with confidence."]}, "run_times": {"this_property": ["r²SCAN+U single point, 4 runs (22 atoms, 45 k-points, spin-polarised): 15 to 43 s each on 4 vCPUs (AMD EPYC), summing to 1.7 min.", "r²SCAN+U single point, 15 runs (44 atoms, spin-polarised): from 15 s (3×3×3 k-mesh) to 36 s (24 k-points) on 16 vCPUs (AMD EPYC), summing to 5.4 min.", "UppASD, classical Heisenberg Monte Carlo temperature scan with the model's ground state (4 spins and 48 couplings per cell, supercells of some thousands of spins): 46 s on 16 vCPUs (AMD EPYC).", "Together these used 1.8 vCPU-hours."]}}